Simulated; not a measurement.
{"formula": "Ga7AlAs8", "space_group": "F-43m", "property": "a dopant's or impurity's charge states, levels and formation energy", "of": {"defect": "Gd on Al's site"}, "series": ["Guests on Al's site in Ga7AlAs8 (F-43m)", "Gd on Al's site in different crystals"], "results": {"r²SCAN": {"method": {"name": "r²SCAN supercell at one k-point, searched from several starting structures in PBEsol, corrected for its size, and set against HSE06's band edges, with the energies of the states that are stable or nearly so from a larger supercell of 128 atoms at four k-points, with the 4f electrons of Gd held in the core, as many as Gd³⁺ has", "program": "VASP 6.6.1 for the supercells and the alignment of the band edges, and our DFT code for the host's permittivities, gap in HSE06 and competing phases, with our own scripts for the search, the relaxations and the size correction", "known_error": "As it's run here, against 16 measured levels of s and p elements on a site (12 in Si or Ge), this method was 0.09 eV off on average, or 7% of the gap (34% at worst), where guessing mid-gap is 31% off. That passed our mark. It gave no value for 2 more. The tests of the method as it's run here weren't blind: the calculation, and our rules for which values count, were refined after results on those cases had been seen, though nothing was fitted to them. Any level at which the 4f shell of Gd gains or loses an electron is missing, and so is any charge that needs one. Formation energies were checked only for 8 interstitial 3d metals in Si, and were 0.43 eV (16%) from measured ones on average, and mostly too low.", "formation_energies": "They are VASP's, all raised by 0.02 eV, which is our DFT code's difference from it on single points at a charge of 0, each with its own elements. That is because VASP's PAW files here are lighter."}, "values": {"host_band_gap_in_HSE06_eV": 1.48, "stable_charges": [0], "transition_levels": [], "formation_energy_with_fermi_level_at_valence_band_top_eV": {"+2": 3.21, "0": 2.48}, "formation_energy_with_fermi_level_in_mid_gap_eV": 2.48, "growth_for_these_energies": {"favours_the_defect": "most", "chemical_potentials_from_elements_at_0_K_eV": {"Gd": -3.61, "Al": -1.25}, "in_equilibrium_with": ["solid AlAs from the Materials Project", "solid GdAs from the Materials Project"]}}, "bader_charges": {"method": "Bader's partition of r²SCAN's density in our DFT code, on VASP's structures and spins, in units of e. They are usually much smaller than formal charges.", "by_the_cell's_charge": {"0": {"guest": 1.66, "atom_that_it_replaces": 2.1, "nearest_neighbours": [{"element": "As", "count": 4, "mean_charge": -0.99, "in_the_perfect_crystal": -1.11}]}}}, "second_code": {"method": "Our DFT code repeated the stable states in r²SCAN as single points on VASP's structures and spins, with its own PAW files and its own energies of the elements. It then searched each for a lower electronic state, with the spin free and the atoms held. The structures, the band edges, any change in a larger supercell and any hydrogen-like estimate are taken from the first calculation, so those aren't checked.", "formation_energy_from_the_elements_in_mid_gap": {"VASP_eV": 0.1, "dft_eV": 0.12, "difference_as_percent": 20.4}, "search_by_charge": {"0": "It found no state more than 0.05 eV lower."}}}, "HSE06": {"method": {"name": "HSE06 supercell at one k-point, with the atoms relaxed from where r²SCAN left them after a search in PBEsol, and corrected for its size, with r²SCAN's changes of energy in a larger supercell of 128 atoms at four k-points, with the 4f electrons of Gd held in the core, as many as Gd³⁺ has", "program": "Our DFT code, after the semilocal runs in VASP 6.6.1, with our own scripts for the search, the relaxations and the size correction", "known_error": "As it's run here, against 18 measured levels of s and p elements on a site (13 in Si or Ge), this method was 0.08 eV off on average, or 9% of the gap (36% at worst), and mostly too high, where guessing mid-gap is 32% off. That passed our mark. The tests of the method as it's run here weren't blind: the calculation, and our rules for which values count, were refined after results on those cases had been seen, though nothing was fitted to them. Any level at which the 4f shell of Gd gains or loses an electron is missing, and so is any charge that needs one."}, "values": {"host_band_gap_eV": 1.48, "stable_charges": [0], "transition_levels": []}}, "DD-RSH-CAM": {"method": {"name": "DD-RSH-CAM supercell at one k-point, with the atoms relaxed from where r²SCAN left them after a search in PBEsol, and corrected for its size, with r²SCAN's changes of energy in a larger supercell of 128 atoms at four k-points, with the 4f electrons of Gd held in the core, as many as Gd³⁺ has", "program": "Our DFT code, after the semilocal runs in VASP 6.6.1, with our own scripts for the search, the relaxations and the size correction", "known_error": "As it's run here, against 16 measured levels of s and p elements on a site (13 in Si or Ge), this method was 0.10 eV off on average, or 10% of the gap (42% at worst), and mostly too high, where guessing mid-gap is 31% off. That passed our mark. It gave no value for 2 more. The tests of the method as it's run here weren't blind: the calculation, and our rules for which values count, were refined after results on those cases had been seen, though nothing was fitted to them. Any level at which the 4f shell of Gd gains or loses an electron is missing, and so is any charge that needs one."}, "values": {"host_band_gap_eV": 1.71, "stable_charges": [0], "transition_levels": []}}}, "agreement": "The functionals r²SCAN, HSE06 and DD-RSH-CAM agree that this defect stays neutral, with no donor or acceptor level. These results aren't independent: the hybrids start from r²SCAN's structures and spins, or from each other's, and try no other charge, and r²SCAN takes HSE06's band edges.", "formation_energy_from_the_elements_in_mid_gap": {"about": "The guest comes from its element at 0 K, and any atom that it replaces returns to its own, so no compound limits their chemical potentials. The Fermi level is in the middle of HSE06's gap, and each method has its own lowest charge there. The elements have r²SCAN's structures and magnetic orders in each method, but for weak moments and moves worth under 0.05 eV, and any change that r²SCAN found in a larger supercell is added in each. Unless it's noted otherwise, the r²SCAN and rev-vdW-DF2 values are VASP's, shifted by our DFT code's difference from it on single points in r²SCAN. The HSE06 value comes from the same code and supercells as its levels, with no dispersion forces. The rev-vdW-DF2 value comes from single points in VASP on r²SCAN's structures and spins, at each charge within 0.5 eV of the lowest in r²SCAN. HSE06's and rev-vdW-DF2's formation energies haven't been checked against measurements. The 4f electrons of Gd are held in the core, in the metal too, which may move all these values alike by some tenths of an eV.", "r²SCAN": {"program": "VASP, shifted towards our DFT code", "charge": 0, "energy_eV": 0.12}, "HSE06": {"program": "our DFT code", "charge": 0, "energy_eV": 0.22, "by_charge_with_fermi_level_at_valence_band_top_eV": {"0": 0.22}}, "rev-vdW-DF2": {"program": "VASP, shifted towards our DFT code", "charge": 0, "energy_eV": 0.47}, "agreement": {"on_the_sign": "they agree", "spread_eV": 0.35, "spread_as_percent_of_the_mean_size": 130}}, "explaining_quantities": {"about": "These are for the first supercell, and the charges that came out stable, except those whose energy is only an estimate. Each functional relaxes from the last one's structure, and stops once it's predicted to gain under 8 meV more (16 in r²SCAN, after its first step), so distances may be a few hundredths of an Å off its own minimum, or still the last one's. One k-point can split bonds that should be equal, by as much as 6% for a soft centre in a narrow gap, and so a splitting of that size doesn't show a real distortion. A guest's move off its site may be false too. Orbitals are Kohn–Sham ones at the supercell's one k-point, which misses the band edges, and count from that functional's own valence-band top with no correction for the cell's charge, so they aren't transition levels. The nearest atoms needn't all be bonded.", "host_band_edges_on_r²SCAN's_structure_with_the_mean_potentials_aligned": {"r²SCAN": {"valence_band_top_eV": 0.0, "conduction_band_bottom_eV": 1.06}, "HSE06": {"valence_band_top_eV": -0.17, "conduction_band_bottom_eV": 1.31}}, "host_static_permittivity_in_r²SCAN_principal_values": [13.1, 13.1, 13.1], "r²SCAN": {"moments_and_shares": "within VASP's atomic spheres", "nearest_atoms_of_the_replaced_atom_Å": {"As": [2.45, 2.45, 2.45, 2.45]}, "by_charge": {"0": {"nearest_atoms_Å": {"As": [2.7, 2.71, 2.71, 2.82]}, "guest_off_its_site_Å": 0.4, "largest_move_of_a_host_atom_Å": 0.36, "the_cell's_moment_μB": 0, "highest_filled_orbital": {"eV": -0.21, "percent_on_the_guest": 7}, "lowest_empty_orbital": {"eV": 1.55, "percent_on_the_guest": 0}}}}, "HSE06": {"moments_and_shares": "Hirshfeld's and Voronoi's, in our DFT code", "nearest_atoms_of_the_replaced_atom_Å": {"As": [2.45, 2.45, 2.45, 2.45]}, "by_charge": {"0": {"nearest_atoms_Å": {"As": [2.69, 2.7, 2.71, 2.77]}, "guest_off_its_site_Å": 0.34, "largest_move_of_a_host_atom_Å": 0.34, "the_cell's_moment_μB": 0, "highest_filled_orbital": {"eV": -0.25, "percent_on_the_guest": 3}, "lowest_empty_orbital": {"eV": 1.97, "percent_on_the_guest": 1}}}}, "DD-RSH-CAM": {"moments_and_shares": "Hirshfeld's and Voronoi's, in our DFT code", "nearest_atoms_of_the_replaced_atom_Å": {"As": [2.44, 2.44, 2.44, 2.44]}, "by_charge": {"0": {"nearest_atoms_Å": {"As": [2.71, 2.71, 2.72, 2.78]}, "guest_off_its_site_Å": 0.37, "largest_move_of_a_host_atom_Å": 0.37, "the_cell's_moment_μB": 0, "highest_filled_orbital": {"eV": -0.24, "percent_on_the_guest": 4}, "lowest_empty_orbital": {"eV": 2.09, "percent_on_the_guest": 1}}}}}, "structure": {"host": {"relaxed_in": "r²SCAN", "relaxed_by": "our DFT code", "cell": {"a": 11.34}, "sites": [["Ga", "4a", 0, 0, 0], ["Ga", "24g", 0.0002, 0.25, 0.25], ["Al", "4b", 0.5, 0.5, 0.5], ["As", "16e", 0.3751, 0.3751, 0.3751], ["As", "16e", 0.875, 0.875, 0.875]], "starting_structure": "an ordered model of a disordered alloy, made by putting other elements into a structure from the Materials Project or the Crystallography Open Database and relaxing it with the learned potential PET-OMat"}, "defect_in_r²SCAN": {"supercell_vectors_Å": [[0.0, 11.34, 0.0], [-11.34, 0.0, 0.0], [0.0, 0.0, 11.34]], "the_16_nearest_atoms_from_the_guest_by_charge_Å": {"0": [["As", -1.36, -1.35, -1.9], ["As", -1.35, 1.91, 1.36], ["As", 1.91, -1.35, 1.37], ["As", 1.63, 1.63, -1.62], ["Ga", -2.66, -2.65, -0.28], ["Ga", -2.65, 0.3, 2.66], ["Ga", 0.29, -2.65, 2.66], ["Ga", 0.24, -2.66, -3.14], ["Ga", 3.15, -2.65, -0.24], ["Ga", -2.67, 0.25, -3.14], ["Ga", -2.67, 3.16, -0.24], ["Ga", 3.15, 0.25, 2.68], ["Ga", 0.24, 3.17, 2.67], ["Ga", 0.24, 3.05, -3.04], ["As", -1.17, -3.99, 1.18], ["As", -3.99, -1.16, 1.17]]}}}, "notes": {"on all the methods": ["Charges from +2 to −2 were calculated, in a supercell of 64 atoms whose images lie 11.3 Å apart. There, at one mean-value k-point, away from Γ, VASP relaxed 30 defect structures with PBEsol, and then, with r²SCAN, the best at each charge that the defect held. A relaxation stops, often at its first step in the second functional, once it is predicted to gain under 4 meV more in the first or 8 meV in the second (16 after its first step), and that gain is counted. One that runs out of steps may have up to 50 meV left. The size correction (after Kumagai and Oba) uses a static permittivity of 13.1. Of the structures in PBEsol, 12 began from random distortions, at a charge of 0. Where PBEsol left other forms near the best there, the lowest few were relaxed in r²SCAN too. Last, two in PBEsol began from the best structure of a nearby charge. That stage, with its finds carried to nearby charges, lowered the first supercell's own state by 0.08 eV at 0. Since the first supercell's size can decide between close structures, one more of them, at a charge of 0, was relaxed in r²SCAN in a larger one too. No clearly lower state came of that.", "The 4f electrons of Gd are held in the core, so any band edge, level or trapping that they would bring is left out.", "An electron that might trap itself beside it wasn't sought.", "Only the nearest neighbours are listed, so longer bonds may be left out.", "Every value leaves out spin–orbit coupling, which in r²SCAN narrows the host's gap by 0.10 eV (10%).", "The host was relaxed with its symmetry kept. On a coarser k-mesh that both codes took, VASP's gap with the supercell's PAW files differs from our DFT code's in HSE06 by −0.015 eV (−1.0%), and in DD-RSH-CAM by −0.066 eV (−3.8%). The conduction-band bottom is set by our DFT code's gap, so depths below it from VASP's cells would change by as much against VASP's own.", "DD-RSH-CAM's share of exact exchange comes from the electronic permittivity in r²SCAN, and wasn't made self-consistent. Fitted to the screening in the random-phase approximation on r²SCAN's bands, its inverse range is 1.20 Å⁻¹.", "The search can still miss a lower structure. In 91 settled defects of a random sample, twelve further random starting structures at each charge that they held lowered the least energy at some Fermi level by over 0.1 eV in 11, in r²SCAN's first supercell. The median of those falls was 0.4 eV (17% of the gap), and the largest 1.9 eV. Counting unstable charges too, 27 of 424 states fell by over 0.1 eV. This record's values include no such further random structures.", "At a charge of 0, the stage with random starts replaced the search's earlier state, for a gain of under 0.5 eV. That earlier state may not have gone on to any larger supercell or hybrid, where it could be the lower. ", "To scale any error here, 0.1 eV is 6.7% of this crystal's gap in HSE06. The tests and other runs of ours that the methods' notes cite mostly used earlier builds of the programs."], "on r²SCAN": ["Aligned by the mean electrostatic potential, HSE06's valence-band top lies 0.17 eV below r²SCAN's, and its conduction-band bottom 0.25 eV above r²SCAN's, whose gap is 1.06 eV with the supercell's settings. Unless it is said below, a deep level stays put while those edges move, so its depth changes by that edge's shift.", "With r²SCAN, VASP also relaxed the states that are stable or nearly so in a larger supercell, of 128 atoms whose images lie 16.0 Å apart, and corrected them likewise. That changed their energies by 0.00 eV at 0. In that cell they and the perfect crystal were last relaxed with four k-points in place of one, which by itself changed their energies by up to 0.02 eV. The results include those changes, while the structures are the first cell's. Any other charge takes the change of the nearest one that was repeated. Counting from the valence-band top, the first cell alone gave no level in the gap.", "The defect is neutral at every Fermi level, with no level in the gap. No positive state was found to be stable in the gap (though the crossing (+2/0) lies only 0.37 eV inside the valence band).", "At a charge of 0, it has 4 As at 2.70 to 2.82 Å, where Al had 4 As at 2.45 Å, and lies 0.4 Å off the site.", "At a charge of +2 it or the atoms near it can rearrange, but the best such structure that was found misses being stable by 0.73 eV where it comes nearest: it has 4 As at 2.73 to 2.85 Å, where Al had 4 As at 2.45 Å, and lies 0.7 Å off the site.", "These energies put the crystal 2 meV per atom above its competing phases of other formulas, which is within the functional's error, so it is taken as level with them, which narrows the chemical potentials' range or fixes them.", "The chemical potentials rest on energies at 0 K in r²SCAN, by our DFT code, of the elements, the host and any competing phases, each relaxed within its symmetry and searched for lower magnetic states in small cells. Those phases were picked from lists of known and predicted crystals by earlier calculations and learned potentials' estimates, so one may have been missed. Unmeasured cells that seem to be only the host with a little of the guest weren't counted.", "The formation energy depends only on the difference between the two chemical potentials, and other pairs may give the same.", "In our DFT code's runs too the 4f electrons of Gd were held in the core, which can put a potential that is counted from the metal some tenths of an eV off."], "on HSE06": ["Our DFT code then relaxed the perfect cell and two of the defect's structures in HSE06, on the same lattice. The perfect cell's atoms hardly moved. The valence-band top and the gap of 1.48 eV are HSE06's by our DFT code for the crystal's own cell, whose atoms were relaxed likewise, but on a k-mesh and with its symmetry kept. That hardly changed the gap.", "At each structure's end our DFT code searched for a lower electronic state, with the net spin free. The atoms were held in that search, so it can miss a state that is lower only once they have moved. For the states that count it found none more than 0.03 eV lower.", "With r²SCAN, VASP also relaxed the states that are stable or nearly so in a larger supercell, of 128 atoms whose images lie 16.0 Å apart, and corrected them likewise. That changed their energies by 0.00 eV at 0. In that cell they and the perfect crystal were last relaxed with four k-points in place of one, which by itself changed their energies by up to 0.02 eV. HSE06 wasn't run in that cell, and its energies at those charges are given the same changes. Any other charge takes the change of the nearest one that was repeated.", "The defect is neutral at every Fermi level, with no level found in the gap. No positive state was found to be stable in the gap (though the crossing (+2/0) lies only 0.30 eV inside the valence band). No negative state was found to be stable in the gap.", "Counting from the valence-band top, the study from r²SCAN's energies, in the same gap, has no level in the gap.", "At a charge of 0, it has 4 As at 2.69 to 2.77 Å, where Al had 4 As at 2.45 Å, and lies 0.3 Å off the site.", "At a charge of +2 it can rearrange, but the best such structure that was found misses being stable by 0.59 eV where it comes nearest: it has 4 As at 2.74 to 2.86 Å, where Al had 4 As at 2.45 Å, and lies 0.7 Å off the site.", "The defect's own relaxation in HSE06 gained 0.01 eV at +2 and 0.01 eV at 0."], "on DD-RSH-CAM": ["Our DFT code then relaxed the perfect cell and two of the defect's structures in DD-RSH-CAM, on the same lattice. The perfect cell's atoms moved by up to 0.01 Å, which gained 0.00 eV, and the defect's structures were given the same moves beforehand. The valence-band top and the gap of 1.71 eV are DD-RSH-CAM's by our DFT code for the crystal's own cell, whose atoms were relaxed likewise, but on a k-mesh and with its symmetry kept. That hardly changed the gap. DD-RSH-CAM's share of exact exchange falls from 100% at short range to 9% at long range, which is the inverse of the crystal's electronic permittivity, and is half way between at 0.4 Å.", "At each structure's end our DFT code searched for a lower electronic state, with the net spin free. The atoms were held in that search, so it can miss a state that is lower only once they have moved. For the states that count it found none more than 0.03 eV lower.", "With r²SCAN, VASP also relaxed the states that are stable or nearly so in a larger supercell, of 128 atoms whose images lie 16.0 Å apart, and corrected them likewise. That changed their energies by 0.00 eV at 0. In that cell they and the perfect crystal were last relaxed with four k-points in place of one, which by itself changed their energies by up to 0.02 eV. DD-RSH-CAM wasn't run in that cell, and its energies at those charges are given the same changes. Any other charge takes the change of the nearest one that was repeated.", "The defect is neutral at every Fermi level, with no level found in the gap. No positive state was found to be stable in the gap (though the crossing (+2/0) lies only 0.20 eV inside the valence band). No negative state was found to be stable in the gap.", "Counting from the valence-band top, the study from r²SCAN's energies, in HSE06's gap of 1.5 eV, has no level in the gap.", "At a charge of 0, it has 4 As at 2.71 to 2.78 Å, where Al had 4 As at 2.44 Å, and lies 0.4 Å off the site.", "At a charge of +2 it can rearrange, but the best such structure that was found misses being stable by 0.40 eV where it comes nearest: it has 4 As at 2.76 to 2.86 Å, where Al had 4 As at 2.44 Å, and lies 0.8 Å off the site.", "The defect's own relaxation in DD-RSH-CAM gained 0.02 eV at +2 and 0.01 eV at 0."]}, "run_times": ["HSE06 single point, with a search for lower states, in our DFT code (64 atoms): 465 s on 8 vCPUs (AMD EPYC).", "HSE06 relaxation, with a search for lower states, in our DFT code, 3 runs (64 atoms): 202 to 659 s each on 8 vCPUs (AMD EPYC).", "HSE06 band edges of the host in our DFT code, 2 runs (16 atoms): 27 to 123 s each on 16 vCPUs (AMD EPYC, Intel Xeon).", "HSE06 relaxation of the host's own cell in our DFT code (16 atoms): 37 s on 16 vCPUs (Intel Xeon).", "DD-RSH-CAM single point, with a search for lower states, in our DFT code (64 atoms): 553 s on 8 vCPUs (AMD EPYC).", "DD-RSH-CAM relaxation, with a search for lower states, in our DFT code, 3 runs (64 atoms): 361 to 956 s each on 8 vCPUs (AMD EPYC, Intel Xeon).", "DD-RSH-CAM band edges of the host in our DFT code, 2 runs (16 atoms): 35 to 44 s each on 16 vCPUs (AMD EPYC).", "DD-RSH-CAM relaxation of the host's own cell in our DFT code (16 atoms): 61 s on 8 vCPUs (AMD EPYC).", "HSE06 single point of a reference in our DFT code, 2 runs (1 to 2 atoms): 11 to 19 s each on 8 vCPUs (AMD EPYC).", "r²SCAN single point, with a search for lower states, in our DFT code, 2 runs (64 atoms): 60 to 197 s each on 8 vCPUs (AMD EPYC, Intel Xeon).", "r²SCAN single point of a reference in our DFT code, 2 runs (1 to 2 atoms): 3 to 4 s each on 8 vCPUs (AMD EPYC)."]}